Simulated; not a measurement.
{"formula": "WPt5", "space_group": "P-62m", "property": "Bader charges", "method": {"name": "r²SCAN, with Bader's analysis of the density", "program": "our DFT code", "known_error": "In our tests on over 100 crystals, our DFT code's and VASP's mean charges of an element differed by 0.01 e in the median, and by about 0.3 e at most, in perchlorates, where our DFT code's match a calculation with all the electrons."}, "notes": ["Sites are numbered by element in the order of the structure's list, and are given only where an element's atoms differ by 0.05 e or more.", "A Bader charge is not an oxidation state: in a salt it's usually smaller, and in an alloy it also counts how the atoms share the space.", "Our own script averages the atoms' charges, and gives any maximum of the density on a bond between two like atoms of a non-metal or metalloid to those atoms.", "Electrons between the atoms, as in an electride, count as an atom's unless the density has a maximum there.", "The values leave out spin–orbit coupling."], "caution": "The crystal's structure or ground state is in some doubt; see the notes after the results.", "values": {"mean_charges_e": {"W": 1.44, "Pt": -0.29}, "charges_of_unlike_sites_e": {"Pt1": -0.38, "Pt2": -0.23}, "mean_basin_volumes_Å3": {"W": 12.6, "Pt": 15.8}}, "structure": {"cell": {"a": 4.816, "c": 4.56}, "sites": [["W", "1a", 0, 0, 0], ["Pt", "2c", "1/3", "2/3", 0], ["Pt", "3g", 0.3271, 0, 0.5]], "relaxed_in": "r²SCAN", "starting_structure": "a calculated one from the Alexandria database"}, "ground_state": {"method": "r²SCAN", "program": "our DFT code", "energy_above_hull_meV_per_atom": 73, "magnetic_order": "none"}, "notes_on_the_results": {"notes": ["The remaining notes are on the crystal's structure and ground state.", "Another structure of this formula, one from Alexandria in space group Cmmm, lies 26 meV per atom below the crystal."]}, "run_times": {"this_property": ["Our DFT code, r²SCAN single point with Bader charges (6 atoms, 1,100 k-points): 23 s on 4 vCPUs (Intel Xeon)."]}}